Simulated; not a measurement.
{"formula": "RbRuS2", "space_group": "C2/c", "property": "magnetic ground state among collinear orders", "method": {"name": "r²SCAN+rVV10", "program": "dft", "known_error": "On insulators without a U in our tests, it told rightly whether a magnet has a net moment or is an antiferromagnet in 124 of 135, missed measured ordered moments by 0.4 μB on average, and gave an order to 9 of 22 that really have none. Its competing phases and elements may have used any of our builds. Put on one zero, their energies agreed within 0.13 meV per atom in nine of ten, but about one magnetic run in fifty ended in another state."}, "notes": ["The moments are spins alone, and a site's is that within a sphere whose radius is about 0.4 of its atom's shortest bond."], "caution": "Some of these results are doubtful; see the notes after them.", "values": {"magnetic_order": "antiferromagnetic", "kind_of_order_is_decided_in_this_method": true, "net_moment_μB_per_formula_unit": 0.0, "site_moments_μB": {"Ru": [0.73, -0.73]}, "list_of_orders": [{"order": "the ground state's order (spins opposed in all of the Ru–Ru pairs at 2.73 Å, all at 6.53 Å, all at 6.66 Å and 1/3 at 6.68 Å)", "energy_meV_per_magnetic_atom": -10.4}, {"order": "spins opposed in all of the Ru–Ru pairs at 2.73 Å, all at 6.53 Å, none at 6.66 Å and 2/3 at 6.68 Å", "energy_meV_per_magnetic_atom": -5.7}, {"order": "spins opposed in all of the Ru–Ru pairs at 2.73 Å, none at 6.53 Å, half at 6.66 Å and half at 6.68 Å (0.5 μB on Ru)", "energy_meV_per_magnetic_atom": -5.4}, {"order": "no moments", "energy_meV_per_magnetic_atom": 0}]}, "structure": {"cell": {"a": 7.17, "b": 11.368, "c": 5.425, "beta": 112.38}, "sites": [["Rb", "4e", 0, 0.1423, 0.25], ["Ru", "4e", 0, 0.5001, 0.25], ["S", "8f", 0.1949, 0.3894, 0.0991]], "relaxed_in": "r²SCAN+rVV10", "starting_structure": "a calculated one, made by putting other elements into a structure from the Materials Project or the Crystallography Open Database and relaxing it with the learned potential PET-OMat"}, "ground_state": {"method": "r²SCAN+rVV10", "program": "dft", "energy_above_hull_meV_per_atom": 94}, "notes_on_the_results": {"notes": ["By their coarse meshes of k-points, the list's energies can be several meV off.", "Spins are opposed in all of the Ru–Ru pairs at 2.71 Å. The spins form alternating (001) layers, 2.5 Å apart.", "This is the lowest state found from 13 collinear starts. The list's distances and energies, per Ru, are from rougher runs with fewer k-points, on the structure relaxed from parallel spins. With the two compared states relaxed and with the full k-points, this state lies 16.9 meV per Ru below the state without moments.", "Calculated moments can open a gap as narrow as this crystal's in one that is really a metal, as r²SCAN's do in TaSe₂, though a real gap may also be wider.", "The ground state leaves out spin–orbit coupling, which is strong on Ru, and can change or remove the moments, and with them the order and any gap."]}}